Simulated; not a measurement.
{"formula": "VH2", "space_group": "I4/mmm", "property": "magnetic ordering temperature, exchange couplings and magnons", "method": {"name": "r²SCAN linear response, with a classical Monte Carlo", "program": "The DFT code and UppASD 6.0.2"}, "notes": ["The spins are turned slightly, with all the electrons free to relax, and the energy is mapped on E = −Σ J e·e over pairs of unit vectors, so a positive J favours parallel spins.", "The Curie–Weiss temperature is much rougher than an ordering temperature, and can have the wrong sign where couplings compete.", "A coupling's neighbours are the number of such pairs that an atom of its first site has, on average."], "caution": "Some of these results are doubtful; see the notes after them.", "values": {"neel_temperature_K": 931, "mean_field_temperature_K": 1090, "curie_weiss_temperature_K": 564, "model_keeps_the_order": true, "magnon_bandwidth_meV": 485, "fastest_magnon_speed_km_per_s": 59, "slowest_magnon_speed_km_per_s": 44, "mean_spins_with_what_they_induce_μB": {"V": 1.87}, "chief_couplings": [{"pair": "V–V", "distance_Å": 3.01, "neighbours": 8, "spins": "opposed", "J_meV": -15.0}, {"pair": "V–V", "distance_Å": 3.09, "neighbours": 4, "spins": "parallel", "J_meV": 18.1}, {"pair": "V–V", "distance_Å": 4.15, "neighbours": 2, "spins": "parallel", "J_meV": 15.4}, {"pair": "V–V", "distance_Å": 5.18, "neighbours": 8, "spins": "parallel", "J_meV": 5.2}, {"pair": "V–V", "distance_Å": 6.03, "neighbours": 8, "spins": "parallel", "J_meV": 9.5}, {"pair": "V–V", "distance_Å": 6.87, "neighbours": 8, "spins": "opposed", "J_meV": 3.0}]}, "structure": {"cell": {"a": 3.087, "c": 4.155}, "sites": [["V", "2a", 0, 0, 0], ["H", "4d", 0, 0.5, 0.25]], "relaxed_in": "r²SCAN", "starting_structure": "a measured one from the Crystallography Open Database"}, "ground_state": {"method": "r²SCAN", "program": "dft", "energy_above_hull_meV_per_atom": 0, "magnetic_order": "antiferromagnetic"}, "notes_on_the_results": {"notes": ["The state that began with all its spins parallel has lost its moments, and lies 139 meV per spin above this order in r²SCAN, which is far more than parallel spins do in the model. So its spins don't follow the model, and none of these values can be relied on.", "In this calculation it is a metal.", "All of one atom's couplings add up to: V +283 meV. In such a sum each counts as positive where it favours this order. The model fades them out between 12 and 24 Å, and each sum is of the faded ones, though the chief couplings are given whole. In the model, parallel spins lie 68 meV per spin above this order, with the structure held.", "In the model this order is stable against every small turn, so no spiral, canting or other order lies lower.", "Couplings that oppose this order cancel 36% of those that favour it. The Monte Carlo's figure is sensitive to errors in that share.", "The magnons are from linear spin-wave theory without anisotropy. The higher magnons would be broadened by the electrons' spin flips.", "The response is on a k-mesh of 2,048 points, with a smearing of 0.1 eV.", "A metal's distant couplings converge slowly. In our test on 142 metals of up to 16 atoms, by the force theorem, a k-mesh 1.5 times as fine, with the couplings faded out by 36 Å, changed the mean-field temperature by a median 1%. It changed those stiffnesses and magnon speeds that we would give as values by a median 3%, and one in ten by over 14%, and it reversed the order's stability against small turns in 9 of the metals.", "The remaining notes are on the crystal's structure and ground state.", "The crystal's relaxation began in space group Fm-3m with 3 atoms in the primitive cell, and didn't keep that symmetry.", "Only some starts reach its moments, and DFT often gives such a metal moments that the real one lacks, so this one's may not be real."]}, "run_times": {"this_property": ["r²SCAN single point (6 atoms, 360 k-points, spin-polarised, light settings): 5 s on 4 vCPUs (AMD EPYC).", "r²SCAN single point with exchange couplings (6 atoms, 2,048 k-points, spin-polarised): 8.4 min on 4 vCPUs (Intel Xeon).", "UppASD, classical Heisenberg Monte Carlo temperature scan with the model's ground state and spin waves (2 spins and 2,922 couplings per cell, supercells of some thousands of spins): 11 min on 4 vCPUs (AMD EPYC).", "Together these used 80 vCPU-minutes."]}}